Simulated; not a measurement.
{"material": "amorphous SiO₂/largely crystalline HfO₂ with an oxide layer of 75% Th and 25% Ba", "family": "dipole layers between amorphous silica and largely crystalline hafnia", "design": {"dopant": "Th", "codopant": "Ba", "share": 25}, "added_cations_1e14_per_cm2": {"Ba": 1.81, "Th": 5.44}, "method": "Learned potentials made this structure. NEP89 quenched the two films, and PET-MAD relaxed them, and then, with every mass set to 25 u, melted the middle of the stack at 5000 K, held it at 3200 K for 4.5 ps, cooled it to 1400 K in 9 ps and then to 100 K, and relaxed it. r²SCAN at 500 eV (PAW, Γ point, dipole correction) then relaxed it for up to 12 steps, towards 0.12 eV/Å. Atoms tagged 0 stayed where the potentials put them, and those tagged 2 moved as one body. The undoped stacks' and crystalline oxides' values were calculated beforehand in the DFT code, with the same PAW files. A threshold shift is the vacuum step of a blank, which is the same stack with a layer of HfO₂, less this stack's.", "check_against_measurements": "This method missed its check: for six elements, differences between mean shifts were 0.32 V off, where 0.25 was allowed and predicting no change gives 0.44. That supports a large change's direction, and not its size. The other quantities are unchecked. No measured shift was compared for Ba. No measured shift was compared for Th.", "limits": "There is no silicon channel, gate metal or fixed charge, and the layer was put at the interface by hand. The potentials have no explicit long-range electrostatics. PET-MAD's energies favour large dipoles more than r²SCAN's do, so it probably exaggerates differences between layers. The slab's free faces can set its gap. The melt's height is fixed by an assumed volume for each oxide, which the added thickness mostly repeats.", "note": "This is one small glass. Its step scatters from glass to glass by 0.6 to 1.2 V, depending on the layer, so only the mean of many is a prediction. A state's shares are as the DFT code divides it among the atoms, and another division would give other shares.", "zero_of_the_shifts": "The blank only adds HfO₂ to HfO₂, which should shift nothing, yet its vacuum step lies 0.26 ± 0.05 V from that of the stack with no layer, for an unknown cause. So the zero of these shifts is unsure by about that much, and those from the blank were mostly more negative than the measured ones.", "threshold_shift_of_all_cells_V": {"mean": -0.793, "standard_error": 0.072, "cells": 128, "mean_from_the_stack_with_no_layer": -0.529}, "r2SCAN": {"vacuum_step_hafnia_less_silica_eV": 0.03, "slab_gap_eV": 3.899, "highest_filled_state_shares": {"O": 0.92, "Si": 0.0, "Hf": 0.05, "Th": 0.03, "Ba": 0.0}, "lowest_empty_state_shares": {"O": 0.69, "Si": 0.22, "Hf": 0.01, "Th": 0.06, "Ba": 0.02}, "threshold_shift_V": -0.914, "largest_force_left_eV_per_angstrom": 0.213, "dopants": {"Ba": {"effective_coordination_number": 5.23, "oxygen_bond_angstrom": 2.728, "share_of_its_oxygens_on_Si": 0.5, "share_of_its_oxygens_on_Hf": 0.33}, "Th": {"effective_coordination_number": 5.42, "oxygen_bond_angstrom": 2.315, "share_of_its_oxygens_on_Si": 0.33, "share_of_its_oxygens_on_Hf": 0.52}}, "Si_O_Si_bridges": 43, "oxygens_on_one_Si": 10, "O_O_bonds": 0}, "structure_from_the_learned_potentials": {"cell_angstrom": [10.5, 10.5, 29.0], "elements": "O Si O O O O Si O O O Si O O Si O O Si Si Si O O Si O O O Si Si O Si O O O Si O O Si Si O O Si O Si O Si O O O O Si Si O O Si O O Si O O Si O O O O O O O Si O O O Si O O O Hf O O O O O Hf O O Hf O O Hf O O O Hf O O O Hf O O O Hf O Hf O O O O O O O O O O O Hf O O Hf Hf Hf O O Hf O O Hf Hf Hf Hf Hf Hf Hf O O O Hf Hf Hf O O O O O O Hf O Th O O O O Th O O O O O Ba Th O O O Th Ba Th Th O O", "tags": "0100100010110011011101001011001101001001100010000001001000010111011011111122122211121122122121122121112221121222221121222221212221111111211112121111111111111111111111", "positions_angstrom": [[7.891, 5.193, 6.14], [9.207, 2.005, 10.558], [6.822, 0.282, 7.869], [1.609, 0.13, 7.82], [2.476, 1.501, 9.642], [0.536, 1.276, 5.698], [8.693, 3.921, 6.804], [8.406, 7.182, 7.841], [8.403, 5.541, 14.324], [0.491, 7.145, 7.733], [8.642, 4.778, 9.853], [7.9, 1.824, 9.622], [2.058, 3.404, 5.19], [9.74, 7.282, 8.78], [9.573, 6.124, 9.945], [6.955, 8.973, 9.901], [4.563, 2.6, 8.078], [1.373, 8.423, 10.459], [3.685, 4.019, 10.647], [6.288, 7.176, 11.743], [5.439, 8.671, 7.573], [7.117, 8.636, 11.551], [3.94, 5.146, 5.051], [1.858, 6.798, 5.46], [2.884, 5.006, 9.645], [4.308, 0.776, 5.75], [5.828, 5.993, 10.746], [10.402, 8.51, 9.662], [6.03, 9.64, 8.723], [7.02, 7.79, 5.667], [2.257, 9.75, 10.55], [3.774, 0.989, 11.828], [7.302, 1.797, 8.136], [8.62, 8.47, 12.092], [4.41, 7.724, 5.305], [0.564, 7.515, 6.137], [7.255, 4.597, 14.954], [9.622, 7.086, 5.509], [4.414, 2.258, 5.001], [2.665, 1.96, 12.603], [8.982, 1.183, 11.903], [1.221, 1.483, 8.622], [6.127, 2.892, 8.176], [3.434, 6.524, 5.787], [4.842, 4.89, 11.457], [3.928, 3.719, 7.124], [5.436, 10.142, 5.392], [4.317, 1.161, 7.341], [8.194, 6.815, 6.26], [3.628, 3.622, 5.535], [8.135, 2.38, 6.852], [1.032, 8.119, 12.0], [0.884, 2.815, 6.119], [3.536, 6.479, 7.397], [10.39, 1.58, 9.507], [1.424, 10.497, 6.198], [8.848, 4.271, 8.364], [2.868, 0.084, 5.462], [5.616, 8.594, 5.956], [9.264, 3.66, 10.863], [0.703, 9.109, 5.879], [5.15, 8.702, 18.642], [2.758, 3.444, 11.841], [4.738, 10.303, 9.586], [10.112, 3.799, 6.03], [4.34, 2.92, 9.673], [3.414, 6.408, 9.002], [1.507, 2.741, 7.635], [4.945, 6.622, 9.539], [6.0, 5.654, 15.207], [3.405, 0.357, 10.353], [2.37, 7.441, 9.648], [6.645, 6.521, 20.416], [3.35, 3.07, 19.659], [10.12, 0.478, 22.47], [8.373, 9.862, 22.183], [10.418, 2.537, 16.071], [6.621, 9.54, 23.994], [8.371, 7.138, 21.991], [8.368, 1.889, 21.983], [5.014, 1.839, 19.769], [6.58, 0.582, 20.34], [10.161, 8.512, 20.315], [4.869, 8.393, 23.572], [2.945, 8.37, 19.946], [8.666, 0.597, 18.248], [1.369, 8.394, 23.575], [1.369, 4.616, 22.185], [0.832, 8.327, 18.043], [4.869, 9.863, 22.18], [8.369, 3.14, 23.569], [3.041, 5.85, 20.347], [8.37, 4.614, 22.183], [10.169, 0.933, 20.276], [10.121, 9.792, 18.833], [3.121, 1.847, 23.939], [3.124, 7.099, 23.948], [10.458, 5.748, 16.694], [6.62, 5.727, 22.474], [6.922, 8.482, 16.016], [1.584, 7.265, 16.315], [1.016, 3.358, 18.619], [4.867, 4.615, 22.184], [6.616, 7.099, 23.942], [6.619, 1.848, 23.937], [5.869, 0.403, 15.334], [3.011, 8.79, 16.597], [4.866, 7.14, 21.988], [7.88, 4.137, 16.413], [4.867, 1.889, 21.983], [10.116, 1.846, 23.942], [1.369, 9.864, 22.182], [3.119, 0.478, 22.468], [1.366, 7.142, 21.993], [1.445, 0.468, 18.297], [8.128, 1.887, 19.764], [8.371, 8.392, 23.574], [8.517, 7.1, 19.843], [3.118, 9.54, 23.995], [1.366, 1.891, 21.985], [4.868, 3.14, 23.569], [10.121, 9.539, 23.998], [10.117, 7.097, 23.951], [1.34, 7.107, 19.802], [10.119, 5.73, 22.477], [1.577, 1.88, 19.867], [1.368, 3.142, 23.571], [6.621, 0.477, 22.467], [3.118, 5.73, 22.476], [4.752, 7.124, 19.884], [8.717, 0.18, 14.471], [8.514, 8.531, 18.312], [3.165, 0.628, 20.33], [9.993, 3.944, 17.363], [6.66, 4.261, 18.247], [3.241, 9.623, 18.412], [6.619, 4.288, 23.997], [8.715, 3.546, 18.865], [4.995, 5.603, 18.619], [7.938, 5.977, 18.213], [4.408, 0.709, 18.047], [10.119, 4.287, 23.999], [3.248, 4.532, 18.298], [3.117, 4.288, 23.999], [10.399, 10.022, 13.212], [3.166, 2.306, 14.132], [1.257, 10.401, 14.899], [6.581, 3.351, 14.16], [10.14, 5.938, 20.248], [6.993, 1.047, 13.616], [0.007, 7.81, 15.071], [7.141, 5.189, 10.226], [6.289, 9.695, 12.465], [6.582, 2.036, 18.203], [2.147, 6.201, 18.038], [4.835, 8.314, 14.595], [8.556, 7.093, 16.251], [1.207, 1.334, 12.568], [2.54, 3.746, 16.486], [2.924, 6.271, 15.109], [6.593, 10.281, 17.416], [10.18, 6.142, 12.723], [4.137, 4.326, 15.017], [1.807, 1.547, 16.073], [4.934, 3.823, 17.064], [6.368, 3.405, 20.102]]}, "structure_after_r2SCAN": {"cell_angstrom": [10.5, 10.5, 29.0], "elements": "O Si O O O O Si O O O Si O O Si O O Si Si Si O O Si O O O Si Si O Si O O O Si O O Si Si O O Si O Si O Si O O O O Si Si O O Si O O Si O O Si O O O O O O O Si O O O Si O O O Hf O O O O O Hf O O Hf O O Hf O O O Hf O O O Hf O O O Hf O Hf O O O O O O O O O O O Hf O O Hf Hf Hf O O Hf O O Hf Hf Hf Hf Hf Hf Hf O O O Hf Hf Hf O O O O O O Hf O Th O O O O Th O O O O O Ba Th O O O Th Ba Th Th O O", "tags": "0100100010110011011101001011001101001001100010000001001000010111011011111122122211121122122121122121112221121222221121222221212221111111211112121111111111111111111111", "positions_angstrom": [[7.891, 5.193, 6.14], [9.221, 2.009, 10.54], [6.822, 0.282, 7.869], [1.609, 0.13, 7.82], [2.48, 1.468, 9.634], [0.536, 1.276, 5.698], [8.693, 3.921, 6.804], [8.406, 7.182, 7.841], [8.415, 5.324, 13.691], [0.491, 7.145, 7.733], [8.676, 4.784, 9.866], [7.904, 1.837, 9.614], [2.058, 3.404, 5.19], [9.74, 7.282, 8.78], [9.603, 6.122, 9.938], [6.988, 8.898, 9.791], [4.563, 2.6, 8.078], [1.359, 8.356, 10.437], [3.662, 4.022, 10.623], [6.248, 7.16, 11.684], [5.439, 8.671, 7.573], [7.058, 8.616, 11.437], [3.94, 5.146, 5.051], [1.858, 6.798, 5.46], [2.836, 5.016, 9.654], [4.308, 0.776, 5.75], [5.843, 5.94, 10.722], [10.403, 8.531, 9.626], [6.03, 9.64, 8.723], [7.02, 7.79, 5.667], [2.23, 9.707, 10.599], [3.794, 0.954, 11.754], [7.302, 1.797, 8.136], [8.525, 8.564, 12.032], [4.41, 7.724, 5.305], [0.564, 7.515, 6.137], [7.217, 4.465, 14.338], [9.622, 7.086, 5.509], [4.414, 2.258, 5.001], [2.655, 1.886, 12.508], [8.984, 1.154, 11.852], [1.221, 1.483, 8.622], [6.127, 2.892, 8.176], [3.434, 6.524, 5.787], [4.81, 4.882, 11.453], [3.928, 3.719, 7.124], [5.436, 10.142, 5.392], [4.317, 1.161, 7.341], [8.194, 6.815, 6.26], [3.628, 3.622, 5.535], [8.135, 2.38, 6.852], [1.023, 7.902, 11.923], [0.884, 2.815, 6.119], [3.536, 6.479, 7.397], [10.393, 1.598, 9.485], [1.424, 10.497, 6.198], [8.848, 4.271, 8.364], [2.868, 0.084, 5.462], [5.616, 8.594, 5.956], [9.32, 3.649, 10.846], [0.703, 9.109, 5.879], [5.068, 8.67, 18.125], [2.73, 3.426, 11.806], [4.72, 10.258, 9.556], [10.112, 3.799, 6.03], [4.322, 2.927, 9.661], [3.42, 6.393, 8.99], [1.507, 2.741, 7.635], [4.966, 6.523, 9.489], [6.048, 5.587, 14.683], [3.381, 0.288, 10.318], [2.418, 7.481, 9.573], [6.57, 6.347, 19.727], [3.145, 2.934, 18.959], [10.011, 0.33, 21.822], [8.264, 9.714, 21.535], [10.285, 2.795, 15.287], [6.512, 9.392, 23.346], [8.262, 6.99, 21.342], [8.259, 1.74, 21.335], [4.868, 1.722, 19.116], [6.451, 0.474, 19.698], [10.019, 8.374, 19.668], [4.76, 8.244, 22.924], [2.869, 8.234, 19.367], [8.56, 0.461, 17.621], [1.26, 8.246, 22.927], [1.26, 4.468, 21.537], [0.88, 8.3, 17.511], [4.76, 9.715, 21.532], [8.26, 2.991, 22.921], [2.979, 5.708, 19.686], [8.261, 4.465, 21.535], [10.033, 0.774, 19.657], [10.021, 9.68, 18.197], [3.012, 1.699, 23.291], [3.015, 6.95, 23.3], [10.303, 5.738, 16.011], [6.511, 5.579, 21.826], [6.61, 8.347, 15.441], [1.463, 7.187, 15.796], [0.729, 3.022, 17.833], [4.758, 4.467, 21.536], [6.507, 6.951, 23.294], [6.51, 1.699, 23.289], [5.637, 0.334, 14.838], [3.027, 8.529, 16.065], [4.757, 6.992, 21.34], [7.753, 3.898, 15.791], [4.758, 1.741, 21.335], [10.007, 1.698, 23.294], [1.26, 9.716, 21.534], [3.01, 0.33, 21.82], [1.257, 6.994, 21.345], [1.338, 0.343, 17.739], [8.027, 1.728, 19.119], [8.262, 8.244, 22.926], [8.437, 6.945, 19.159], [3.009, 9.392, 23.347], [1.257, 1.743, 21.337], [4.759, 2.991, 22.921], [10.012, 9.39, 23.35], [10.008, 6.948, 23.303], [1.24, 7.014, 19.199], [10.01, 5.581, 21.829], [1.436, 1.754, 19.245], [1.259, 2.994, 22.923], [6.512, 0.328, 21.819], [3.009, 5.582, 21.828], [4.687, 7.065, 19.259], [8.513, -0.024, 14.36], [8.486, 8.355, 17.573], [3.043, 0.508, 19.704], [9.739, 3.977, 16.745], [6.543, 4.149, 17.653], [3.094, 9.501, 17.825], [6.51, 4.14, 23.349], [8.524, 3.442, 18.306], [4.903, 5.654, 17.871], [7.935, 5.81, 17.498], [4.246, 0.596, 17.414], [10.01, 4.139, 23.351], [3.216, 4.532, 17.765], [3.008, 4.14, 23.351], [10.288, 9.823, 13.156], [3.24, 2.209, 13.985], [1.022, 10.336, 14.881], [6.408, 3.293, 13.558], [10.047, 5.788, 19.577], [6.948, 0.996, 13.31], [-0.131, 7.831, 14.592], [7.152, 5.135, 10.224], [6.114, 9.701, 12.159], [6.477, 1.911, 17.598], [1.936, 6.059, 17.46], [4.546, 8.394, 13.976], [8.317, 7.061, 15.549], [1.194, 1.304, 12.528], [2.455, 3.901, 15.945], [2.653, 6.208, 14.398], [6.452, 10.157, 16.826], [10.76, 5.593, 12.858], [4.104, 4.347, 14.516], [1.596, 1.714, 15.713], [4.847, 3.706, 16.52], [6.097, 3.35, 19.448]]}, "run_times": ["melt and quench of 2 cells with the learned potential PET-MAD, 64 runs (166 atoms): 2,287 to 4,981 s each on 4 vCPUs (AMD EPYC, Intel Xeon).", "r²SCAN relaxation, 128 runs (166 atoms): 161 to 1,592 s each on 16 vCPUs (AMD EPYC, Intel Xeon).", "HSE06 single point, 4 runs (166 atoms): 442 to 631 s each on 16 vCPUs (AMD EPYC)."]}